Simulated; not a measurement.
{"formula": "Zn3O(SO4)2", "space_group": "Cmcm", "property": "Seebeck coefficient against doping and temperature", "of": {"carriers": "holes"}, "method": {"name": "Boltzmann equation at a constant relaxation time, on HSE06's bands with spin–orbit coupling, as our own script fitted them to its levels and r²SCAN's", "program": "The DFT code and BoltzTraP2 26.3.1", "known_error": "In our only tests with gaps over 1 eV in r²SCAN, on three oxides and TiCoSb, whose gaps reach 2.2 eV, it fell short of all 14 measured coefficients, typically by a third."}, "notes": ["BoltzTraP2 interpolated the bands from 88 k-points that symmetry leaves distinct, and misses further points near the edges by about 2 meV.", "Each mass is that of one parabolic band with as many holes and the same conductivity or Seebeck coefficient.", "The values without an axis are for grains of all orientations side by side.", "While one sign of carrier conducts, the coefficient depends on how the relaxation time changes with energy, and not on its length. The second set of values has scattering in proportion to the density of states, which in doped crystals missed measurements by more, nearly always falling short, and sometimes had the wrong sign.", "The highest power factor is sought among the dopings of 10¹⁷ to 10²¹ per cm³ that give the coefficient the carriers' own sign, and leave the Fermi level within 0.5 eV of the gap.", "Doping only moves the Fermi level in the static crystal's bands, which is crude at 10²¹ per cm³. Phonon drag and polarons are left out, and whether the crystal can be so doped or so heated isn't calculated.", "The remaining notes are on the crystal's structure and ground state.", "The gap in r²SCAN is typically 20 to 30% too narrow, by our tests."], "structure": {"cell": {"a": 14.119, "b": 7.375, "c": 6.653}, "sites": [["Zn", "4a", 0, 0, 0], ["Zn", "8g", 0.121, 0.2591, 0.25], ["S", "8g", 0.1463, 0.6956, 0.25], ["O", "4c", 0, 0.1257, 0.25], ["O", "8g", 0.0996, 0.5176, 0.25], ["O", "8g", 0.2492, 0.6677, 0.25], ["O", "16h", 0.1158, 0.2001, 0.5702]], "relaxed_in": "r²SCAN", "starting_structure": "a calculated one from the Materials Cloud three-dimensional crystals database, as copied in the data set Massive Atomic Diversity"}, "values": {"net_doping_per_cm3": [1e+18, 1e+19, 1e+20, 1e+21], "seebeck_coefficient_microvolt_per_K": {"300 K": [612, 414, 224, 68], "600 K": [696, 498, 302, 116], "900 K": [746, 547, 350, 161]}, "seebeck_coefficient_with_scattering_by_density_of_states_microvolt_per_K": {"300 K": [545, 348, 162, 36], "600 K": [638, 440, 245, 69], "900 K": [690, 491, 294, 105]}, "seebeck_coefficient_by_axis_microvolt_per_K": {"a": {"300 K": [609, 412, 222, 71], "600 K": [699, 501, 305, 124], "900 K": [753, 555, 358, 171]}, "b": {"300 K": [601, 403, 213, 60], "600 K": [685, 487, 290, 108], "900 K": [735, 537, 340, 152]}, "c": {"300 K": [616, 419, 229, 68], "600 K": [697, 498, 302, 113], "900 K": [742, 544, 346, 156]}}, "conductivity_over_relaxation_time_1e18_per_ohm_m_s": {"300 K": [0.012, 0.11, 1.1, 8.6], "600 K": [0.0088, 0.087, 0.85, 6.8], "900 K": [0.0066, 0.065, 0.64, 5.4]}, "conductivity_over_relaxation_time_by_axis_1e18_per_ohm_m_s": {"a": {"300 K": [0.013, 0.13, 1.2, 9.4], "600 K": [0.0097, 0.097, 0.95, 7.7], "900 K": [0.0075, 0.074, 0.73, 6.3]}, "b": {"300 K": [0.0045, 0.045, 0.43, 2.8], "600 K": [0.0031, 0.031, 0.3, 2.3], "900 K": [0.0022, 0.022, 0.22, 1.8]}, "c": {"300 K": [0.017, 0.17, 1.7, 14], "600 K": [0.013, 0.13, 1.3, 11], "900 K": [0.01, 0.099, 0.98, 8.1]}}, "fermi_level_below_the_valence_band_top_eV": {"300 K": [-0.12, -0.06, 0.01, 0.12], "600 K": [-0.3, -0.18, -0.06, 0.09], "900 K": [-0.51, -0.33, -0.15, 0.05]}, "conductivity_mass_in_electron_masses": {"300 K": [2.4, 2.5, 2.5, 3.3], "600 K": [3.2, 3.2, 3.3, 4.1], "900 K": [4.3, 4.3, 4.4, 5.2]}, "seebeck_mass_in_electron_masses": {"300 K": [2.5, 2.5, 2.5, 2.3], "600 K": [2.4, 2.4, 2.4, 2.2], "900 K": [2.3, 2.3, 2.3, 2.3]}, "highest_power_factor_over_relaxation_time_1e10_W_per_m_K2_s": {"300 K": 6.6, "600 K": 11, "900 K": 14}, "doping_at_that_power_factor_per_cm3": {"300 K": 3e+20, "600 K": 4e+20, "900 K": 8e+20}, "seebeck_coefficient_at_that_power_factor_microvolt_per_K": {"300 K": 149, "600 K": 179, "900 K": 182}, "gap_of_these_bands_eV": 5.62}, "ground_state": {"method": "r²SCAN", "program": "dft", "energy_above_hull_meV_per_atom": 7, "magnetic_order": "none"}, "notes_on_the_results": {"notes": ["The bands are r²SCAN's, corrected by a fit to HSE06's own levels at 50 k-points. Near the edges the fit misses a point that is left out of it by about 9 meV, on average.", "The bands have a gap of 5.62 eV, against a gap of 4.17 eV in r²SCAN with spin–orbit coupling.", "Within 0.3 eV of their top, the valence bands have maxima at Γ (one valley) and at the zone-boundary point k = (0, 0, 0.5) (one valley, 0.24 eV lower). Here k is in the reciprocal axes of the conventional cell. Valleys with a barrier of under 15 meV between them count as one."]}, "run_times": {"this_property": ["r²SCAN+SOC single point with band energies, 4 runs (28 atoms, 36 k-points): from 24 s (bands at 8 k-points) to 47 s (bands at 55 k-points) on 16 vCPUs, summing to 2.5 min.", "Gaussian-process model of a hybrid's correction to the bands, 4 runs: 1 to 2 s each on 4 vCPUs (AMD EPYC), summing to 7 s.", "HSE06+SOC single point with band energies, 7 runs (28 atoms, 3×3×3 k-mesh, bands at 6 k-points, light settings): 86 s to 5.9 min each on 32 vCPUs, summing to 23 min.", "BoltzTraP2, band interpolation and Boltzmann transport (28 atoms, 13 bands, 88 irreducible k-points): 6 s on 4 vCPUs (AMD EPYC).", "BoltzTraP2, band interpolation and search for valleys (28 atoms, 13 bands, 88 irreducible k-points): 3 s on 4 vCPUs (AMD EPYC).", "Together these used 13 vCPU-hours."]}}